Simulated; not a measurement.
{"formula": "RbMoH2Cl8", "space_group": "P-1", "property": "magnetic ground state among collinear orders", "method": {"name": "r²SCAN+U+rVV10 (U = 2.7 eV on Mo)", "program": "dft", "known_error": "On oxides and halides with a U in our tests, it told rightly whether a magnet has a net moment or is an antiferromagnet in 158 of 184, missed measured ordered moments by 0.3 μB on average, and gave an order to 10 of 11 that really have none. Its competing phases and elements may have used any of our builds. Put on one zero, their energies agreed within 0.13 meV per atom in nine of ten, but about one magnetic run in fifty ended in another state."}, "notes": ["The moments are spins alone, and a site's is that within a sphere whose radius is about 0.4 of its atom's shortest bond. That holds only a third to three quarters of a 4d or 5d ion's spin."], "caution": "Some of these results are doubtful; see the notes after them.", "values": {"magnetic_order": "ferromagnetic", "kind_of_order_is_decided_in_this_method": false, "net_moment_μB_per_formula_unit": 1.0, "magnetisation_T": 0.038, "site_moments_μB": {"Mo": 0.78}, "list_of_orders": [{"order": "parallel spins", "energy_meV_per_magnetic_atom": 0}, {"order": "spins opposed in none of the Mo–Mo pairs at 6.04 Å, none at 6.11 Å and all at 8.87 Å", "energy_meV_per_magnetic_atom": 0.0}, {"order": "spins opposed in none of the Mo–Mo pairs at 6.04 Å, all at 6.11 Å and none at 8.87 Å", "energy_meV_per_magnetic_atom": 1.1}, {"order": "spins opposed in none of the Mo–Mo pairs at 6.04 Å, all at 6.11 Å and all at 8.87 Å", "energy_meV_per_magnetic_atom": 1.2}, {"order": "spins opposed in all of the Mo–Mo pairs at 6.04 Å, none at 6.11 Å and none at 8.87 Å", "energy_meV_per_magnetic_atom": 1.6}]}, "structure": {"cell": {"a": 6.041, "b": 6.107, "c": 8.87, "alpha": 77.76, "beta": 76.92, "gamma": 77.62}, "sites": [["Rb", "1a", 0, 0, 0], ["Mo", "1b", 0, 0, 0.5], ["H", "2i", 0.4771, 0.7027, 0.2738], ["Cl", "2i", 0.177, 0.2043, 0.2632], ["Cl", "2i", 0.073, 0.2564, 0.6357], ["Cl", "2i", 0.355, 0.7677, 0.526], ["Cl", "2i", 0.5346, 0.6892, 0.1248]], "relaxed_in": "r²SCAN+U+rVV10 (U = 2.7 eV on Mo)", "starting_structure": "a calculated one from the Alexandria database"}, "ground_state": {"method": "r²SCAN+U+rVV10", "program": "dft", "energy_above_hull_meV_per_atom": 32}, "notes_on_the_results": {"notes": ["By their coarse meshes of k-points, the list's energies can be several meV off.", "The crystal's relaxation moved far from the starting structure.", "The magnetic order is undecided, since the lowest states are too close to rank with confidence. One of them has opposed spins and no net moment, and the values are for another.", "This is the lowest state found from 13 collinear starts. The list's distances and energies, per Mo, are from rougher runs with fewer k-points, on the structure relaxed from parallel spins. With the full k-points, and relaxed only where that promised a gain, the best other state lies within 0.1 meV per Mo of it. In the rougher runs, an opposed order at +2.7 meV per Mo has a gap in r²SCAN+U+rVV10 that is 0.22 eV wider than parallel spins'. The list leaves out further states, from +1.7 up.", "The electrons with a U may settle in several states, and this is the lowest that a search found in this cell.", "The gap in r²SCAN+U+rVV10 may be too narrow, but a U on Mo or W can also open a gap in a crystal that is really a metal."]}}